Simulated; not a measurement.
{"material": "amorphous Dy₀.₈Al₀.₂O₁.₅ on monolayer MoS₂", "family": "amorphous insulators on monolayer channels", "design": {"channel": "MoS2", "host": "Dy", "guest": "Al", "share": 0.2, "nitrogen": 0}, "what": "one periodic stack of amorphous Dy₀.₈Al₀.₂O₁.₅ and monolayer MoS₂, with two interfaces", "formula": "Al9Dy35Mo12H8O70S24", "method": "A stack is periodic, with one perfect trigonal prismatic sheet of 12 formula units between the two faces of a film of the insulator. The film was melted and quenched alone by the learned potential PET-MAD, with every mass set to 25 u, and four hydrogens on each face, which extra anions balance (two H₂O in an oxide). Restraints kept it within 21 Å, the anions apart, and each hydrogen on an anion near its face. That potential, with D3's dispersion, laid the sheet on the film and set the stack's height. Then r²SCAN+rVV10 relaxed its atoms for up to about eight steps at Γ, and r²SCAN at one other k-point lined up the sheet and the film's middle by the potentials at their atoms. The insulator's edges are medians over 6 cells of the glass alone, which PET-MAD quenched and r²SCAN relaxed. They are from PBE0 with 1/ε∞ of exact exchange, in one snapshot of PET-MAD's zero-point and 300 K vibrations. The sheet is cut from the 2H crystal, as r²SCAN+rVV10 relaxes that. Its edges are the free sheet's in HSE06, each moved as spin–orbit coupling moves r²SCAN's. The code is our DFT code, but for the crystal, the spin–orbit shifts and the glass's ε∞, which are VASP's.", "check_against_measurements": {"summary": "This method failed its check, against 20 barriers for holes by photoemission on MoS₂ and WS₂ of one or more layers. A change of insulator was 1.31 eV off (root mean square), where 0.5 was allowed and predicting no change gives 1.28. The values were 1.0 eV off, and the worst, one each of TiO₂ and ZnO, 2.5 eV. Three changes of channel on silica were 0.95 eV off, against 0.57. Six conduction edges by internal photoemission were from 0.4 eV too low to 1.4 eV too high. These figures are from before hydrogen was tethered to the anions in the melt. The channel's gap, which the barrier for electrons subtracts, is unchecked, as are the density, the permittivity and the bonds.", "properties": {}}, "known_limit": "Where our DFT code holds a lanthanide's 4f shell in the core, it uses pslibrary's PAW files with an added f projector. That projector was set by agreement with VASP, so a repeat in VASP isn't wholly independent.", "caveats": ["The barriers rest on the dipoles of the film's faces, which the potential and the assumed amount of hydrogen set, and the standard errors leave that out. The potential feels no long-range field, and nothing keeps a film unpolarised. So a stack's barriers are for the film's middle, between faces whose own can differ by 2 eV. An insulator that is grown on a sheet may meet it quite differently, and its screening of the sheet's gap isn't included.", "A stack has a gap if r²SCAN gives it over 0.3 eV at its one k-point. The others are averaged in, and the mean is unsound if they are the majority.", "The learned potential treated Dy as Y. DFT has Dy with its 4f shell in the core, so the edges leave out any 4f levels.", "By our own rule, a cell is partly crystallised if its cations' strongest Bragg peak is over half a perfect crystal's. Glassy ones have 0.15 to 0.4 of it, and some lie between.", "The hybrid's gaps of these glasses can miss those of real films by about 2 eV either way. Silica's is 9.9 eV against a measured 8.9 (Afanas'ev and Stesmans, 2000).", "The quick quench leaves defects in some films, such as molecules of water, or silicon with under four anions."], "this_stack": {"electron_barrier_ev": 3.37, "hole_barrier_ev": 0.277, "r2scan_gap_at_one_k_point_ev": 1.117}, "mean_of_all_stacks": {"electron_barrier_ev": 3.401, "hole_barrier_ev": 0.244, "percent_with_a_gap": 100.0}, "partly_crystallised": false, "strongest_bragg_peak_of_the_cations": 0.316, "closest_pair_across_without_hydrogen": {"atoms": "S–O", "angstrom": 2.98}, "hydrogens_on_no_anion": 0, "oxygens_with_two_or_more_hydrogens": 0, "quench_ps": 14.7, "structure_from_learned_potential": {"lattice_angstrom": [[11.0, 0.0, 0.0], [-5.5, 9.526, 0.0], [0.0, 0.0, 24.103]], "sites_fractional": [["Mo", 0.1694, 0.6684, 0.0605], ["S", 0.8356, 0.3327, 0.9979], ["S", 0.8343, 0.3342, 0.1264], ["Mo", 0.3361, 0.0018, 0.0599], ["S", 0.0007, 0.6654, 0.9964], ["S", 0.0029, 0.6694, 0.1249], ["Mo", 0.1681, 0.1678, 0.0604], ["S", 0.8353, 0.8344, 0.9948], ["S", 0.8351, 0.8349, 0.1241], ["Mo", 0.3364, 0.5019, 0.0609], ["S", 0.0024, 0.1698, 0.9961], ["S", 0.0014, 0.1662, 0.1253], ["Mo", 0.5022, 0.836, 0.059], ["S", 0.1684, 0.5003, 0.9968], ["S", 0.1697, 0.5025, 0.126], ["Mo", 0.5018, 0.3336, 0.0618], ["S", 0.168, 0.0023, 0.9958], ["S", 0.1682, 0.0008, 0.1244], ["Mo", 0.6693, 0.6684, 0.06], ["S", 0.3374, 0.3358, 0.9971], ["S", 0.3335, 0.3322, 0.125], ["Mo", 0.8347, 0.0009, 0.0597], ["S", 0.5023, 0.6675, 0.9954], ["S", 0.5053, 0.6733, 0.1229], ["Mo", 0.6673, 0.1678, 0.0611], ["S", 0.3351, 0.8347, 0.9949], ["S", 0.3364, 0.8355, 0.1242], ["Mo", 0.8339, 0.5, 0.0617], ["S", 0.5028, 0.1698, 0.9966], ["S", 0.5006, 0.1663, 0.1258], ["Mo", 0.001, 0.8342, 0.0597], ["S", 0.6668, 0.4995, 0.9974], ["S", 0.6675, 0.5025, 0.1261], ["Mo", 0.002, 0.3342, 0.062], ["S", 0.6683, 0.0029, 0.995], ["S", 0.6678, 0.0013, 0.1236], ["O", 0.6867, 0.9013, 0.2447], ["Al", 0.7188, 0.7005, 0.8122], ["Dy", 0.0178, 0.6352, 0.8518], ["Dy", 0.7828, 0.518, 0.7244], ["O", 0.4311, 0.848, 0.3], ["O", 0.4492, 0.7271, 0.7294], ["O", 0.4303, 0.1633, 0.5585], ["Dy", 0.0191, 0.3767, 0.7674], ["O", 0.1361, 0.5443, 0.2996], ["O", 0.4244, 0.858, 0.5468], ["O", 0.7844, 0.5297, 0.3087], ["Al", 0.3521, 0.3264, 0.3834], ["O", 0.275, 0.3107, 0.6413], ["Dy", 0.363, 0.8069, 0.4544], ["O", 0.0109, 0.5141, 0.5886], ["O", 0.7107, 0.965, 0.5896], ["O", 0.245, 0.3501, 0.4307], ["Al", 0.2588, 0.7208, 0.3224], ["Dy", 0.0722, 0.1122, 0.42], ["O", 0.7144, 0.971, 0.3514], ["O", 0.9028, 0.3958, 0.3942], ["O", 0.8389, 0.1713, 0.8024], ["O", 0.0452, 0.277, 0.5611], ["Al", 0.2722, 0.6947, 0.7308], ["O", 0.015, 0.2274, 0.7042], ["Dy", 0.4168, 0.171, 0.4668], ["O", 0.5864, 0.0911, 0.6594], ["O", 0.5182, 0.3734, 0.4111], ["Dy", 0.691, 0.1029, 0.4173], ["O", 0.9855, 0.0229, 0.6239], ["O", 0.6961, 0.8556, 0.8124], ["O", 0.7892, 0.256, 0.583], ["Dy", 0.3626, 0.9405, 0.8455], ["O", 0.0781, 0.4608, 0.8556], ["O", 0.3461, 0.3437, 0.758], ["O", 0.8953, 0.3713, 0.6853], ["O", 0.1153, 0.857, 0.5922], ["Dy", 0.1241, 0.4036, 0.6366], ["O", 0.7267, 0.4615, 0.6369], ["Dy", 0.8069, 0.1308, 0.6595], ["O", 0.0662, 0.2383, 0.3424], ["Dy", 0.8988, 0.0523, 0.2921], ["O", 0.5977, 0.3029, 0.7641], ["O", 0.9683, 0.9028, 0.2556], ["Dy", 0.2629, 0.4043, 0.5193], ["O", 0.9009, 0.1702, 0.4617], ["O", 0.9263, 0.9271, 0.4725], ["O", 0.2943, 0.6672, 0.3858], ["O", 0.6653, 0.629, 0.7442], ["Al", 0.5854, 0.839, 0.3067], ["O", 0.7971, 0.7481, 0.562], ["O", 0.5145, 0.164, 0.8696], ["O", 0.2101, 0.5137, 0.7179], ["Dy", 0.7395, 0.8146, 0.4111], ["Dy", 0.0835, 0.9732, 0.8521], ["O", 0.2414, 0.0258, 0.6808], ["O", 0.402, 0.5033, 0.2292], ["O", 0.652, 0.2309, 0.4776], ["Al", 0.5866, 0.8721, 0.758], ["O", 0.4419, 0.0115, 0.4177], ["O", 0.8016, 0.459, 0.8883], ["Dy", 0.2067, 0.7157, 0.5744], ["O", 0.4952, 0.5448, 0.517], ["Dy", 0.1309, 0.4497, 0.3952], ["Dy", 0.7422, 0.4535, 0.4188], ["O", 0.0034, 0.034, 0.7825], ["Dy", 0.5395, 0.7413, 0.5614], ["O", 0.3511, 0.415, 0.3252], ["Dy", 0.175, 0.3853, 0.2677], ["O", 0.1679, 0.7788, 0.4895], ["Dy", 0.9624, 0.7564, 0.5014], ["O", 0.2829, 0.14, 0.3849], ["O", 0.222, 0.7372, 0.7937], ["O", 0.8164, 0.5187, 0.5061], ["O", 0.8497, 0.683, 0.4128], ["O", 0.186, 0.8318, 0.3263], ["O", 0.8946, 0.4761, 0.7876], ["O", 0.6019, 0.5439, 0.8531], ["O", 0.148, 0.5034, 0.4834], ["Al", 0.8496, 0.4122, 0.6214], ["Dy", 0.4579, 0.1005, 0.721], ["Dy", 0.2197, 0.1024, 0.5919], ["O", 0.7453, 0.9531, 0.7171], ["Dy", 0.6521, 0.5226, 0.5635], ["Dy", 0.4075, 0.0564, 0.3313], ["Dy", 0.1685, 0.1632, 0.7198], ["O", 0.1616, 0.8457, 0.8863], ["O", 0.6119, 0.7008, 0.3305], ["Dy", 0.4368, 0.5263, 0.6997], ["O", 0.6046, 0.8707, 0.4619], ["Dy", 0.8112, 0.8132, 0.6519], ["O", 0.9482, 0.7434, 0.6913], ["Dy", 0.4273, 0.2934, 0.8306], ["Al", 0.8426, 0.0213, 0.7819], ["O", 0.9386, 0.2576, 0.2539], ["Dy", 0.5723, 0.0825, 0.5688], ["Dy", 0.9055, 0.0469, 0.54], ["O", 0.4638, 0.2492, 0.2744], ["O", 0.2271, 0.7635, 0.6731], ["O", 0.22, 0.2025, 0.8783], ["O", 0.8922, 0.7514, 0.8331], ["Dy", 0.8399, 0.3572, 0.3038], ["Dy", 0.7177, 0.2699, 0.8317], ["O", 0.2007, 0.1553, 0.5057], ["O", 0.2855, 0.0618, 0.7991], ["O", 0.941, 0.9392, 0.3604], ["Al", 0.1211, 0.8413, 0.6659], ["O", 0.6469, 0.1961, 0.341], ["Dy", 0.5577, 0.5015, 0.2894], ["O", 0.5226, 0.9835, 0.778], ["O", 0.5877, 0.638, 0.6324], ["O", 0.3066, 0.5777, 0.5912], ["Dy", 0.9619, 0.765, 0.3284], ["Dy", 0.9256, 0.3673, 0.5082], ["H", 0.4247, 0.5508, 0.194], ["H", 0.3981, 0.2313, 0.2447], ["H", 0.6528, 0.9295, 0.2134], ["H", 0.9636, 0.881, 0.2168], ["H", 0.203, 0.2438, 0.9104], ["H", 0.6652, 0.5332, 0.8784], ["H", 0.7822, 0.4453, 0.9272], ["H", 0.1419, 0.4537, 0.8807]]}, "structure_after_r2scan": {"lattice_angstrom": [[11.0, 0.0, 0.0], [-5.5, 9.526, 0.0], [0.0, 0.0, 24.103]], "sites_fractional": [["Mo", 0.2027, 0.6856, 0.0598], ["S", 0.8721, 0.3527, 0.9971], ["S", 0.8693, 0.3518, 0.1264], ["Mo", 0.3701, 0.0196, 0.0589], ["S", 0.0338, 0.6819, 0.9954], ["S", 0.0375, 0.6872, 0.1252], ["Mo", 0.2031, 0.1852, 0.0593], ["S", 0.8711, 0.8538, 0.9939], ["S", 0.8703, 0.8529, 0.1235], ["Mo", 0.3703, 0.519, 0.0597], ["S", 0.0367, 0.1877, 0.9953], ["S", 0.0369, 0.1842, 0.1252], ["Mo", 0.5364, 0.8535, 0.0583], ["S", 0.2024, 0.5178, 0.9956], ["S", 0.2045, 0.52, 0.1255], ["Mo", 0.536, 0.3522, 0.0604], ["S", 0.2028, 0.019, 0.9943], ["S", 0.2035, 0.0186, 0.1241], ["Mo", 0.7036, 0.6869, 0.0592], ["S", 0.3705, 0.3525, 0.9947], ["S", 0.3684, 0.3506, 0.1244], ["Mo", 0.8703, 0.02, 0.0593], ["S", 0.5362, 0.6852, 0.994], ["S", 0.5382, 0.6892, 0.1229], ["Mo", 0.7032, 0.1868, 0.0603], ["S", 0.3684, 0.8521, 0.9937], ["S", 0.3707, 0.8535, 0.1237], ["Mo", 0.8696, 0.5187, 0.0614], ["S", 0.538, 0.188, 0.9952], ["S", 0.5352, 0.185, 0.125], ["Mo", 0.037, 0.852, 0.0592], ["S", 0.7033, 0.5192, 0.9962], ["S", 0.7018, 0.5204, 0.1255], ["Mo", 0.0369, 0.3523, 0.0614], ["S", 0.7041, 0.0217, 0.9942], ["S", 0.7026, 0.0193, 0.1233], ["O", 0.6899, 0.9266, 0.2464], ["Al", 0.6922, 0.6686, 0.8148], ["Dy", 0.9949, 0.6103, 0.8455], ["Dy", 0.7535, 0.4944, 0.7191], ["O", 0.4344, 0.8687, 0.3022], ["O", 0.4261, 0.7018, 0.7274], ["O", 0.4002, 0.1071, 0.5558], ["Dy", 0.9944, 0.3488, 0.7656], ["O", 0.1381, 0.5665, 0.3027], ["O", 0.4056, 0.8174, 0.5479], ["O", 0.7976, 0.553, 0.3134], ["Al", 0.3546, 0.3506, 0.3838], ["O", 0.2542, 0.2801, 0.6436], ["Dy", 0.3656, 0.8285, 0.4574], ["O", 0.988, 0.482, 0.5913], ["O", 0.6804, 0.9227, 0.5988], ["O", 0.2491, 0.3694, 0.4331], ["Al", 0.2625, 0.7436, 0.3256], ["Dy", 0.076, 0.1349, 0.4245], ["O", 0.7172, 0.995, 0.3542], ["O", 0.9083, 0.4146, 0.3964], ["O", 0.8162, 0.1422, 0.8025], ["O", 0.0369, 0.2651, 0.5568], ["Al", 0.249, 0.6698, 0.7271], ["O", 0.9983, 0.1986, 0.7061], ["Dy", 0.4187, 0.1847, 0.4713], ["O", 0.569, 0.0666, 0.6609], ["O", 0.5365, 0.4248, 0.3903], ["Dy", 0.6948, 0.133, 0.4176], ["O", 0.9599, 0.0147, 0.6179], ["O", 0.669, 0.8242, 0.8146], ["O", 0.7728, 0.2141, 0.5773], ["Dy", 0.3401, 0.9165, 0.843], ["O", 0.0707, 0.4475, 0.8519], ["O", 0.3211, 0.3223, 0.7599], ["O", 0.8699, 0.3285, 0.6838], ["O", 0.0852, 0.8309, 0.5898], ["Dy", 0.1011, 0.3694, 0.6371], ["O", 0.7024, 0.4178, 0.6329], ["Dy", 0.7879, 0.0966, 0.6629], ["O", 0.065, 0.2623, 0.3447], ["Dy", 0.9031, 0.0763, 0.2959], ["O", 0.566, 0.2723, 0.7615], ["O", 0.9624, 0.9203, 0.2585], ["Dy", 0.2541, 0.3963, 0.5224], ["O", 0.9047, 0.19, 0.4574], ["O", 0.9326, 0.9511, 0.4776], ["O", 0.2992, 0.6898, 0.3891], ["O", 0.6314, 0.5889, 0.7492], ["Al", 0.5899, 0.8624, 0.3093], ["O", 0.7758, 0.7364, 0.5581], ["O", 0.4904, 0.138, 0.8688], ["O", 0.1837, 0.4884, 0.7175], ["Dy", 0.7496, 0.8466, 0.4134], ["Dy", 0.0638, 0.9489, 0.8524], ["O", 0.215, 0.9977, 0.6787], ["O", 0.4099, 0.5129, 0.2312], ["O", 0.6526, 0.2774, 0.4724], ["Al", 0.5632, 0.843, 0.7584], ["O", 0.4485, 0.0336, 0.4202], ["O", 0.787, 0.4238, 0.8849], ["Dy", 0.1822, 0.6835, 0.569], ["O", 0.4877, 0.5153, 0.5201], ["Dy", 0.1382, 0.471, 0.3979], ["Dy", 0.7492, 0.479, 0.4159], ["O", 0.9807, 0.0056, 0.784], ["Dy", 0.5205, 0.7045, 0.5684], ["O", 0.3413, 0.4434, 0.3293], ["Dy", 0.1801, 0.4096, 0.2699], ["O", 0.1683, 0.7895, 0.4891], ["Dy", 0.963, 0.7721, 0.502], ["O", 0.2951, 0.1675, 0.3883], ["O", 0.1991, 0.7184, 0.7891], ["O", 0.8372, 0.5387, 0.5046], ["O", 0.8537, 0.7106, 0.4146], ["O", 0.1908, 0.8557, 0.3298], ["O", 0.8659, 0.4486, 0.7823], ["O", 0.5787, 0.5134, 0.858], ["O", 0.1477, 0.5179, 0.4899], ["Al", 0.824, 0.3663, 0.6202], ["Dy", 0.4309, 0.0705, 0.7189], ["Dy", 0.1938, 0.083, 0.5891], ["O", 0.7251, 0.9217, 0.7196], ["Dy", 0.661, 0.5117, 0.5603], ["Dy", 0.412, 0.0822, 0.3335], ["Dy", 0.1516, 0.1371, 0.7223], ["O", 0.1411, 0.8181, 0.8857], ["O", 0.6201, 0.7278, 0.3337], ["Dy", 0.4128, 0.4988, 0.6982], ["O", 0.6361, 0.9283, 0.4714], ["Dy", 0.7993, 0.8031, 0.6459], ["O", 0.9232, 0.7183, 0.6884], ["Dy", 0.4067, 0.2717, 0.8301], ["Al", 0.8186, 0.9894, 0.7847], ["O", 0.946, 0.2792, 0.2527], ["Dy", 0.5473, 0.0377, 0.5732], ["Dy", 0.861, 0.0472, 0.537], ["O", 0.457, 0.2683, 0.2763], ["O", 0.2059, 0.7384, 0.6687], ["O", 0.1986, 0.178, 0.8797], ["O", 0.8682, 0.7254, 0.8349], ["Dy", 0.8528, 0.3815, 0.3066], ["Dy", 0.6895, 0.2387, 0.8258], ["O", 0.2192, 0.175, 0.5057], ["O", 0.261, 0.0368, 0.7985], ["O", 0.948, 0.9654, 0.3641], ["Al", 0.0975, 0.8136, 0.6627], ["O", 0.6527, 0.2204, 0.3399], ["Dy", 0.5611, 0.5179, 0.3019], ["O", 0.5033, 0.96, 0.777], ["O", 0.5824, 0.6072, 0.6356], ["O", 0.2942, 0.5497, 0.5979], ["Dy", 0.9658, 0.7877, 0.3313], ["Dy", 0.9216, 0.3755, 0.506], ["H", 0.4452, 0.5751, 0.1998], ["H", 0.3956, 0.258, 0.246], ["H", 0.6548, 0.9668, 0.22], ["H", 0.9339, 0.8874, 0.2212], ["H", 0.1615, 0.2361, 0.8923], ["H", 0.6439, 0.5021, 0.8817], ["H", 0.7662, 0.4053, 0.9236], ["H", 0.1673, 0.4846, 0.8622]]}, "definitions": "The barrier for holes is the channel's valence edge less the insulator's, and that for electrons is the insulator's conduction edge less the channel's. By our own rule, the glass's valence edge passes over one filled level for every 20 anions, which in oxides usually puts it 0.2 to 0.7 eV under the highest, and with nitrogen can put it further. Its conduction edge passes over up to as many empty levels that are spread over fewer than ten atoms.", "run_times": ["r²SCAN and HSE06 on the channel in our DFT code, 2 runs (3 to 12 atoms): 8 to 30 s each on 16 vCPUs (AMD EPYC, Intel Xeon).", "melt, quench and vibrations of the glass with PET-MAD, 6 runs (100 atoms): 2,158 to 2,478 s each on 4 vCPUs (AMD EPYC).", "r²SCAN relaxation of the glass in our DFT code, 6 runs (100 atoms): 211 to 619 s each on 16 vCPUs (AMD EPYC).", "levels of the glass in our DFT code, once with HSE06 and twice with dielectric-dependent PBE0, 6 runs (100 atoms): 226 to 355 s each on 16 vCPUs (AMD EPYC, Intel Xeon).", "melt and quench of the film with PET-MAD, 16 runs (122 atoms): 1,691 to 2,180 s each on 4 vCPUs (AMD EPYC).", "relaxation of the sheet on the film with PET-MAD and D3, 16 runs (158 atoms): 403 to 738 s each on 4 vCPUs (AMD EPYC).", "r²SCAN+rVV10 relaxation of the stack in our DFT code, 15 runs (158 atoms): 76 to 154 s each on 16 vCPUs (AMD EPYC, Intel Xeon).", "r²SCAN+rVV10 relaxation of the stack in our DFT code, with no result as it stopped with an error, 2 runs: 87 to 173 s each on 16 vCPUs (AMD EPYC)."]}